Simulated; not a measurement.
{"formula": "MgCN2", "space_group": "P6_3/mmc", "property": "elastic stiffness", "method": {"name": "r²SCAN, from the stresses under strains of about 1% with the atoms relaxed, at 0 K", "program": "dft", "known_error": "In our tests of r²SCAN on semiconductors and insulators without moments, the bulk modulus was typically 6% from the measured one (167 crystals), and the shear modulus 4%, mostly too high (57)."}, "notes": ["The constants are the independent ones, in Voigt's notation, with x along a and y in the plane of a and b.", "The first three moduli are a polycrystal's, as Hill's means of Reuss's and Voigt's bounds, and they give the sound speeds and the Debye temperature. The hydrostatic bulk modulus is a single crystal's, in the limit of zero pressure. The minimum conductivity is Cahill's estimate of what vibrations alone would carry in the same solid fully disordered, at high temperature, and isn't the crystal's.", "An elastically stable crystal can still have unstable vibrations.", "The remaining notes are on the crystal's structure and ground state.", "The gap in r²SCAN is typically 20 to 30% too narrow, by our tests."], "caution": "Some of these results are doubtful; see the notes after them.", "values": {"bulk_modulus_GPa": 106, "shear_modulus_GPa": 30.4, "young_modulus_GPa": 83.2, "poisson_ratio": 0.37, "elastically_stable": true, "elastic_constants_GPa": {"C11": 156, "C12": 46.5, "C13": 58.1, "C33": 404, "C44": 4.9}, "density_g_per_cm3": 2.46, "hydrostatic_bulk_modulus_GPa": 96.5, "bulk_modulus_bounds_GPa": [96.5, 116], "shear_modulus_bounds_GPa": [10.9, 49.9], "universal_anisotropy_index": 18, "bulk_over_shear_modulus": 3.49, "young_moduli_along_x_y_z_GPa": [138, 138, 371], "linear_compressibilities_along_x_y_z_per_TPa": [4.6, 4.6, 1.15], "longitudinal_sound_speed_km_per_s": 7.72, "transverse_sound_speed_km_per_s": 3.52, "mean_sound_speed_km_per_s": 3.96, "debye_temperature_K": 533, "minimum_lattice_thermal_conductivity_W_per_m_K": 1.7}, "structure": {"cell": {"a": 3.263, "c": 9.421}, "sites": [["Mg", "2a", 0, 0, 0], ["C", "2c", "1/3", "2/3", 0.25], ["N", "4f", "1/3", "2/3", 0.1202]], "relaxed_in": "r²SCAN", "starting_structure": "a calculated one from the Alexandria database"}, "ground_state": {"method": "r²SCAN", "program": "dft", "energy_above_hull_meV_per_atom": 0, "magnetic_order": "none"}, "notes_on_the_results": {"notes": ["The crystal is so anisotropic that its polycrystal's shear modulus, and what follows from that, is only a rough guide."]}, "run_times": {"this_property": ["r²SCAN relaxation in a fixed cell for the elastic constants, 3 runs (8 atoms, 243 k-points): from 10 s (4 steps) to 11 s (1 step) on 4 vCPUs, summing to 31 s.", "r²SCAN relaxation in a fixed cell for the elastic constants, 2 runs (8 atoms, 243 k-points): 8 s (4 steps) and 10 s (5 steps) on 16 vCPUs (AMD EPYC).", "Together these used 6.9 vCPU-minutes."]}}